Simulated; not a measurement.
{"material": "A free film of wurtzite (P6₃mc) GaN with (0001) faces, 2 layers of cations thick, in a 2×2 cell, at its crystal's own lattice, with 3 × (F⁻ added on the polarisation's positive face and H⁺ added on its negative one) in the cell", "series": ["A free film of a compound in the phase wurtzite (P6₃mc) with (0001) faces, 2 layers of cations thick, in a 2×2 cell, at its crystal's own lattice, with 3 × (F⁻ added on the polarisation's positive face and H⁺ added on its negative one) in the cell. What changes is the compound.", "A free film of wurtzite (P6₃mc) GaN with (0001) faces, 2 layers of cations thick, in a 2×2 cell, at its crystal's own lattice. What changes is what cancels the polarisation's bound charge.", "A free film of wurtzite (P6₃mc) GaN with (0001) faces, in a 2×2 cell, at its crystal's own lattice, with 3 × (F⁻ added on the polarisation's positive face and H⁺ added on its negative one) in the cell. What changes is the thickness."], "method": "Plane-wave PAW DFT in VASP 6.6.1, with static nuclei and a 600 eV cutoff, on a neutral periodic film of Ga8N8F3H3 with 14 Å of vacuum and a dipole correction. It was cut from the crystal's r²SCAN+rVV10 structure (indexed on a cell of 3.185, 3.185 and 5.188 Å at 90.0°, 90.0° and 120.0°), with a face of 6.369 × 6.369 Å at 60.0°. Energies are on a 3×3 k-mesh. Levels are on a 3×3 one with Γ, which can miss a band's edge, and so are HSE06's energies, as differences from r²SCAN+rVV10's. One-shot HSE06 is HSE06's energy and levels on r²SCAN+rVV10's orbitals, without self-consistency. There is no vibrational energy, substrate or electrode. The learned potential PET-MAD, with an electrostatic term of ours, relaxed 858 arrangements of a face on 1 cut of the crystal, with the inside held, and then 28 whole films. It also relaxed 6 starts made from the forms that like films take at another thickness or strain, in a smaller cell or in a like compound. With steps from PET-MAD, r²SCAN+rVV10 relaxed 3 structures, and this is the lowest that keeps the phase. The others ended +0.00 and +0.22 eV from it. No larger cell was searched, and no other phase unless this film or a like one fell into it. Its cations were cut only as they can be in the face's smallest cell. Every atom was free, with no symmetry. The other functionals' values are single points on that structure and on its crystal's. By our own marks, a film keeps its phase if at most a twentieth of its middle layers' bonds break, as few are new, and as vectors they lie within 0.28 Å of the crystal's on average. A bond that moves by over 1.2 Å counts as broken.", "known_errors": ["We have no measured energy for this sort of ending.", "The crystals' ionisation energies in HSE06, one-shot or self-consistent, against 9 from photoemission on oxides and GaN: 7% off on average (our mark is 10%), and 3 are too large in size; the changes between them are 71% off (mark 50%), and 24 of 27 go the right way. This missed our marks.", "A search with twice the effort, from another seed, found a lower form, by over 0.02 J/m², in 3 of 34 films with an ending or moved ions that keep their phase. The largest gain was 0.09 J/m², or 8% of their mean surface energy.", "The records give the forms so found, but a film with no such start may have missed as much.", "With hydrogen on the faces, the levels depend on which of several nearly tied arrangements is lowest. In 33 of our first 94 watered films with several forms, those within 0.1 eV of each other differed by over 0.5 eV in the vacuum's step, and by up to 1.9 eV, or 30% of an ionisation energy.", "In PBEsol, Quantum ESPRESSO's energies for each area differ from VASP's by 1.1% on average, in 82 of our bare films.", "On average over the 22 of our bare GaN films that had both, one-shot HSE06 differs from self-consistent HSE06 by 0.2% in the energy for each area, +0.15 eV (+2.4%) in the ionisation energy and -0.00 eV (-0.1%) in the gap."], "doubts": ["Some of these results are doubtful; see the notes after them."], "thickness_at_the_crystal's_density_nm": 0.52, "r²SCAN+rVV10_phase": "Of the 16 bonds that its middle has as cut, it has broken 0, and it has made 0 new. As vectors they lie 0.17 Å from the crystal's. The coordination there is 4.1. So it keeps its phase.", "energies": {"about": "The film's energy over that of its crystal and the gases, for the area of its two faces, so it's their mean. The cell takes up 3 HF, as free molecules at 0 K.", "surface_energy_J_per_m2": {"r²SCAN+rVV10": 0.207, "r²SCAN": 0.076, "PBEsol": 0.141, "LDA": 0.087, "one-shot HSE06": 0.15, "HSE06": 0.145, "spread_as_percent_of_the_main_value": 63}, "the_compound's_usual_phase": "wurtzite (P6₃mc)", "the_film's_energy_over_that_phase's_crystal_and_the_gases_meV_per_cation": {"r²SCAN+rVV10": 113.4, "r²SCAN": 41.7, "PBEsol": 77.4, "LDA": 47.6, "one-shot HSE06": 82.0, "HSE06": 79.4}, "energy_of_the_change_from_the_bare_film_eV": {"for": "each pair of charges", "r²SCAN+rVV10": -2.003, "r²SCAN": -1.896, "PBEsol": -1.662, "LDA": -1.888, "one-shot HSE06": -1.564, "HSE06": -1.569, "methods_agree_on_the_sign": "yes"}}, "r²SCAN+rVV10_stress": {"about": "The film's stress beyond its crystal's, as the mean of its two faces. It's positive where a face would shrink, and x is along the cell's first axis.", "surface_stress_N_per_m": {"xx": 0.9, "yy": 0.9, "xy": 0.0}}, "r²SCAN+rVV10_polarisation": {"the_crystal's_bound_charge_by_formal_charges": "2.96 e on each face of the cell (135 μC/cm²), positive on the top", "opposite_charge_of_the_moved_ions_e": 3, "cations'_mean_shift_against_the_anions_along_x_y_and_the_normal_A": {"in_the_crystal": [0.0, 0.0, 0.64], "in_the_film's_middle": [0.0, 0.0, 0.637]}, "about_that_shift": "The film's is only rough, and can be about 0.1 Å off. It's taken from the anions that are bonded to its middle cations, so it weighs them unevenly and takes in the next layers too."}, "levels_eV": {"the_top's_vacuum_over_the_bottom's": {"r²SCAN+rVV10": 2.93, "r²SCAN": 2.94, "PBEsol": 2.97, "LDA": 3.06, "HSE06": 3.0}, "about_the_edges": "Against the vacuum beside each face. The film's own edges are its last filled and first empty levels, wherever in the film they lie. The crystal's edges are those of the bulk, placed by the mean potential at the middle layers' cations, so they leave out surface states and confinement.", "the_film's_own_edges": {"r²SCAN+rVV10": {"top": {"ionisation_energy": 7.17, "electron_affinity": 4.71}, "bottom": {"ionisation_energy": 4.24, "electron_affinity": 1.79}, "gap": 2.45}, "one-shot HSE06": {"top": {"ionisation_energy": 7.74, "electron_affinity": 4.45}, "bottom": {"ionisation_energy": 4.81, "electron_affinity": 1.53}, "gap": 3.28}, "HSE06": {"top": {"ionisation_energy": 7.7, "electron_affinity": 4.47}, "bottom": {"ionisation_energy": 4.71, "electron_affinity": 1.47}, "gap": 3.24}}, "the_crystal's_edges": {"r²SCAN+rVV10": {"top": {"ionisation_energy": 7.33, "electron_affinity": 5.05}, "bottom": {"ionisation_energy": 4.41, "electron_affinity": 2.12}, "gap": 2.28}, "one-shot HSE06": {"top": {"ionisation_energy": 7.88, "electron_affinity": 4.72}, "bottom": {"ionisation_energy": 4.95, "electron_affinity": 1.79}, "gap": 3.16}, "HSE06": {"top": {"ionisation_energy": 7.89, "electron_affinity": 4.69}, "bottom": {"ionisation_energy": 4.89, "electron_affinity": 1.7}, "gap": 3.19}}}, "r²SCAN+rVV10_structure": {"about": "Coordinations are Hoppe's effective ones, with their weighted bond lengths. An anion's charge is Bader's, with its hydrogens'. A face's anions are those down to 1.2 Å under its outer layer of cations.", "space_group_within_0.05_A": "P3m1", "its_cut_leaves_two_like_faces": false, "the_crystal": {"coordination": 4.0, "bond_A": 1.949, "bader_charge_e": 1.62, "anions": ["8 N on 4 cations at 1.95 Å, -1.62 e"]}, "layers_of_cations_from_the_top": {"coordination": [4.3, 3.9], "bond_A": [1.984, 1.938], "bader_charge_e": [1.76, 1.63]}, "spacings_between_them_A": [2.587], "their_changes_from_the_crystal's_percent": [-0.3], "each_face's_anions_and_any_foreign_ones_inside": {"top": ["3 F on 2 cations at 2.08 Å, -0.77 e", "4 N on 4 cations at 1.96 Å, -1.59 e"], "bottom": ["1 N on 3 cations at 1.88 Å, -1.61 e", "3 NH on 3 cations at 1.96 Å, -1.10 e"]}, "cell_A": [[6.369, 0.0, 0.0], [3.185, 5.516, 0.0], [0.0, 0.0, 19.5]], "fractional_positions": {"F": "0.5060 0.9914 0.6415; 0.9384 0.5579 0.6415; 0.5047 0.5591 0.6415", "Ga": "0.3395 0.8579 0.5772; 0.8044 0.8581 0.5772; 0.8048 0.3929 0.5772; 0.3162 0.3697 0.5731; 0.1537 0.6946 0.4464; 0.6415 0.2070 0.4464; 0.1539 0.2070 0.4464; 0.6497 0.7028 0.4349", "N": "0.6593 0.1982 0.5478; 0.1445 0.7127 0.5478; 0.1450 0.1979 0.5478; 0.6496 0.7029 0.5309; 0.3164 0.3696 0.4181; 0.3088 0.8733 0.4104; 0.8201 0.8733 0.4104; 0.8202 0.3620 0.4104", "H": "0.2857 0.8847 0.3585; 0.8317 0.8849 0.3585; 0.8317 0.3389 0.3585"}}, "notes_on_the_results": {"doubts": ["Its polar shift is only rough, and can be off by up to 40% of the crystal's. It's taken from its middle cations' bonded anions alone, as the film is too thin or too rearranged for their whole cages.", "The bare film leaves this phase, so the energy of the change from it includes that, and is only rough. "]}, "run_times": ["a crystal's r²SCAN+rVV10 relaxation in VASP, with steps from PET-MAD, 4 runs (2 to 4 atoms): 209 to 715 s each on 8 vCPUs (AMD EPYC).", "a search of the faces with the learned potential PET-MAD, 5 runs (4 to 22 atoms): 55 to 181 s each on 16 vCPUs (AMD EPYC, Intel Xeon).", "a film's r²SCAN+rVV10 relaxation in VASP, with steps from PET-MAD, 3 runs (22 atoms): 521 to 1,499 s each on 16 vCPUs (AMD EPYC, Intel Xeon).", "relaxations with the learned potential PET-MAD, 4 runs (22 atoms): 19 to 35 s each on 8 vCPUs (AMD EPYC, Intel Xeon).", "a film's single points in VASP, in r²SCAN+rVV10, r²SCAN, PBEsol and the LDA, with Bader's charges by critic2 (22 atoms): 463 s on 16 vCPUs (AMD EPYC).", "a film's one-shot HSE06 single point in VASP, after one in r²SCAN+rVV10 (22 atoms): 237 s on 16 vCPUs (AMD EPYC).", "a film's HSE06 single point in VASP, after one in r²SCAN+rVV10 (22 atoms): 1,599 s on 16 vCPUs (AMD EPYC).", "a crystal's single points in VASP, in r²SCAN+rVV10, r²SCAN, PBEsol and the LDA, with Bader's charges by critic2 (16 atoms): 402 s on 16 vCPUs (AMD EPYC).", "a crystal's one-shot HSE06 single point in VASP, after one in r²SCAN+rVV10 (16 atoms): 633 s on 16 vCPUs (AMD EPYC).", "a crystal's HSE06 single point in VASP, after one in r²SCAN+rVV10, 3 runs (4 to 16 atoms): 1,598 to 7,603 s each on 32 vCPUs (AMD EPYC).", "a crystal's single points in VASP, in r²SCAN+rVV10, r²SCAN, PBEsol and the LDA, with Bader's charges by critic2, 2 runs (4 atoms): 160 to 286 s each on 8 vCPUs (AMD EPYC).", "a crystal's one-shot HSE06 single point in VASP, after one in r²SCAN+rVV10, 2 runs (4 atoms): 238 to 320 s each on 8 vCPUs (AMD EPYC).", "a film's r²SCAN+rVV10 relaxation in VASP, with steps from PET-MAD, 2 runs (4 atoms): 231 to 783 s each on 8 vCPUs (Intel Xeon).", "a film's single points in VASP, in r²SCAN+rVV10, r²SCAN, PBEsol and the LDA, with Bader's charges by critic2 (4 atoms): 269 s on 8 vCPUs (Intel Xeon).", "a film's one-shot HSE06 single point in VASP, after one in r²SCAN+rVV10 (4 atoms): 246 s on 8 vCPUs (AMD EPYC).", "a film's HSE06 single point in VASP, after one in r²SCAN+rVV10 (4 atoms): 442 s on 8 vCPUs (Intel Xeon).", "a crystal's r²SCAN+rVV10 relaxation in VASP, with steps from PET-MAD (8 atoms): 533 s on 16 vCPUs (AMD EPYC).", "a molecule's r²SCAN+rVV10 relaxation in VASP, and its single points in the other functionals (2 atoms): 496 s on 16 vCPUs (AMD EPYC)."]}